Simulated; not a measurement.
{"formula": "Bi2MoO6", "space_group": "P2_1/c", "property": "relaxed structure and ground state", "method": {"name": "BLYP", "program": "dft", "in_general": "The crystal is relaxed with density functional theory in a plane-wave PAW code, using BLYP, a GGA functional, with spin. DFT starts from a learned potential's guess (PET-MAD or PET-OMat) where that lies near the starting structure, and from the starting structure too where the guess goes far. A few collinear magnetic orders are tried wherever a moment survives, and the relaxation keeps the starting symmetry unless such an order lowers it. All this is at 0 K, for perfectly ordered crystals, without zero-point energy, spin–orbit coupling, a Hubbard U or long-range dispersion forces.", "caveats": ["Spin–orbit coupling, which is left out, may narrow this gap. In our tests on 266 insulators with bismuth, pooled over methods from PBE and r²SCAN to hybrids and G₀W₀, it took 0.45 eV off the gap in the median, and up to 1.7."]}, "values": {"volume_Å3_per_atom": 17.27, "density_g_per_cm3": 6.52, "formation_energy_eV_per_atom": -1.708, "band_gap_eV": 2.93, "least_direct_gap_eV": 2.93, "magnetic_order": "none"}, "structure": {"cell": {"a": 17.782, "b": 23.707, "c": 5.9, "beta": 90.42}, "sites": [["Bi", "4e", 0.0658, 0.1947, -0.0687], ["Bi", "4e", 0.0947, 0.696, 0.1828], ["Bi", "4e", 0.0904, 0.5731, 0.5633], ["Bi", "4e", 0.2343, 0.5694, 1.0628], ["Bi", "4e", 0.2333, 0.1975, 0.4105], ["Bi", "4e", 0.252, 0.6911, 0.6883], ["Bi", "4e", 0.4031, 0.6938, 1.1205], ["Bi", "4e", 0.403, 0.0736, 0.3669], ["Mo", "4e", 0.0817, 0.0726, 0.4293], ["Mo", "4e", 0.2576, 0.0634, -0.1122], ["Mo", "4e", 0.4089, 0.1897, -0.1214], ["Mo", "4e", 0.4311, 0.5689, 0.5754], ["O", "4e", 0.0295, 0.0917, 0.6757], ["O", "4e", 0.0096, 0.2507, 0.1815], ["O", "4e", 0.0152, 0.0506, 0.2229], ["O", "4e", 0.0488, 0.6591, 0.5054], ["O", "4e", 0.1419, 0.0132, 0.4714], ["O", "4e", 0.1267, 0.1365, 0.3179], ["O", "4e", 0.1747, 0.6126, 0.7941], ["O", "4e", 0.1739, 0.7499, 0.3686], ["O", "4e", 0.1609, 0.6116, 0.2903], ["O", "4e", 0.1758, 0.2479, 0.6586], ["O", "4e", 0.199, 0.0059, -0.0418], ["O", "4e", 0.2026, 0.117, 0.7599], ["O", "4e", 0.2987, 0.651, 1.0125], ["O", "4e", 0.3006, 0.0935, 0.1479], ["O", "4e", 0.3223, 0.0357, 0.6825], ["O", "4e", 0.3335, 0.2336, -0.0239], ["O", "4e", 0.3488, 0.7504, 0.3548], ["O", "4e", 0.3726, 0.6254, 0.4724], ["O", "4e", 0.371, 0.515, 0.6934], ["O", "4e", 0.3693, 0.1496, 0.6479], ["O", "4e", 0.441, 0.1483, 0.1189], ["O", "4e", 0.484, 0.5439, 0.337], ["O", "4e", 0.4873, 0.5943, 0.8037], ["O", "4e", 0.4862, 0.2293, 0.7789]], "relaxed_in": "BLYP", "starting_structure": "a measured one from the Crystallography Open Database", "before_relaxation": {"space_group": "P2_1/c", "cell": {"a": 17.244, "b": 22.429, "c": 5.586, "beta": 90.49}, "sites": [["Bi", "4e", 0.0728, 0.1925, 0.0183], ["Bi", "4e", 0.0895, 0.6906, 0.0668], ["Bi", "4e", 0.0912, 0.5691, 0.4962], ["Bi", "4e", 0.2421, 0.5694, 0.9992], ["Bi", "4e", 0.2432, 0.1954, 0.4969], ["Bi", "4e", 0.2439, 0.6887, 0.563], ["Bi", "4e", 0.4067, 0.6938, 0.9903], ["Bi", "4e", 0.4111, 0.0641, 0.4994], ["Mo", "4e", 0.0837, 0.0686, 0.4985], ["Mo", "4e", 0.2672, 0.0616, 0.0025], ["Mo", "4e", 0.4161, 0.1829, 0.0125], ["Mo", "4e", 0.4179, 0.5567, 0.5033], ["O", "4e", 0.0128, 0.0942, 0.7], ["O", "4e", 0.0151, 0.2485, 0.276], ["O", "4e", 0.0359, 0.0424, 0.246], ["O", "4e", 0.0439, 0.6556, 0.411], ["O", "4e", 0.1361, 0.0092, 0.62], ["O", "4e", 0.1364, 0.134, 0.411], ["O", "4e", 0.1659, 0.6149, 0.749], ["O", "4e", 0.1684, 0.7495, 0.258], ["O", "4e", 0.172, 0.6158, 0.252], ["O", "4e", 0.1813, 0.2485, 0.748], ["O", "4e", 0.2039, 0.0088, 0.122], ["O", "4e", 0.2088, 0.1157, 0.871], ["O", "4e", 0.2982, 0.652, 0.904], ["O", "4e", 0.3129, 0.0991, 0.259], ["O", "4e", 0.3198, 0.0256, 0.76], ["O", "4e", 0.3415, 0.2281, 0.128], ["O", "4e", 0.3498, 0.7453, 0.253], ["O", "4e", 0.3515, 0.6045, 0.366], ["O", "4e", 0.3659, 0.5092, 0.709], ["O", "4e", 0.3733, 0.1375, 0.781], ["O", "4e", 0.4604, 0.1445, 0.253], ["O", "4e", 0.472, 0.5223, 0.269], ["O", "4e", 0.4753, 0.6016, 0.689], ["O", "4e", 0.4882, 0.2275, 0.883]]}}, "measured": ["The calculation began from the structure of COD 1525625 (Begue et al., Solid State Sciences, 2000)."], "notes_on_the_results": {"notes": ["Relaxed Bi₂MoO₆: space group P2_1/c, 144 atoms in the primitive cell, 17.27 Å³ per atom, 6.52 g/cm³", "Neighbours: Bi1 has 7 O (3 at 2.20 to 2.24 and 4 at 2.73 to 2.94 Å) [distorted BiO₃ trigonal pyramid; 1 more O at 3.22 Å]. Bi2 has 5 O at 2.19 to 2.66 Å [1 more O at 3.10 Å]. Bi3 has 6 O (3 at 2.19 to 2.24 and 3 at 2.57 to 2.76 Å) [2 more O at 3.29 to 3.36 Å]. Bi4 has 6 O (3 at 2.13 to 2.27, 1 at 2.61 and 2 at 3.01 to 3.02 Å) [1 more O at 3.52 Å]. Bi5 has 6 O (4 at 2.15 to 2.45 and 2 at 2.87 to 3.01 Å) [1 more O at 3.15 Å]. Bi6 has 7 O (4 at 2.24 to 2.41 and 3 at 2.72 to 2.98 Å) [1 more O at 3.41 Å]. Bi7 has 5 O (3 at 2.16 to 2.26 and 2 at 2.69 to 2.74 Å) [1 more O at 3.19 Å]. Bi8 has 7 O at 2.28 to 2.79 Å. Mo1, Mo2, Mo3 and Mo4 have 4 O at 1.77 to 1.85 Å [MoO₄ tetrahedron, angles 105 to 116°]. O1, O11 and O18 have 1 Mo at 1.77 to 1.80 Å and 2 Bi at 2.68 to 3.01 Å. O2, O7, O9 and O13 have 3 Bi at 2.13 to 2.41 Å. O3, O5, O12, O23 and O24 have 1 Mo at 1.77 to 1.79 Å and 1 Bi at 2.57 to 2.87 Å (Mo–O–Bi 133 to 175°). O4 has 3 Bi (1 at 2.19, 1 at 2.24 and 1 at 2.25 Å). O6, O15 and O20 have 1 Mo at 1.80 to 1.84 Å and 2 Bi (1 at 2.44 to 2.53 and 1 at 2.87 to 3.02 Å). O8 has 4 Bi (2 at 2.19 to 2.24 and 2 at 2.66 to 2.72 Å, the nearest two 122° apart). O10 has 4 Bi (2 at 2.15 to 2.21 and 2 at 2.73 to 2.84 Å, the nearest two 124° apart). O14, O16, O19, O21 and O22 have 1 Mo at 1.80 to 1.85 Å and 1 Bi at 2.28 to 2.45 Å (Mo–O–Bi 130 to 152°). O17 has 4 Bi (3 at 2.16 to 2.41 and 1 at 2.98 Å). The shortest Bi–Bi distance is 3.65 Å and Bi–Mo 3.71 Å.", "DFT ends in this structure from a learned potential's guess, which lay near the starting structure.", "Formation energy: −1.708 eV per atom, from rhombohedral Bi (space group R-3m), bcc Mo (space group Im-3m) and O₂ molecules.", "Magnetism: no moments survive from a start with parallel spins.", "Band gap (BLYP): 2.93 eV, direct, at a point near k = (0.2, 0, 0.48). The valence bands are as high at a point near k = (0.42, 0, 0.42), to within 0.01 eV. The conduction bands are as low at the zone-boundary point k = (0, 0.5, 0.5), to within 0.01 eV. Spin–orbit coupling, which is left out, may narrow this gap. In our tests on 266 insulators with bismuth, pooled over methods from PBE and r²SCAN to hybrids and G₀W₀, it took 0.45 eV off the gap in the median, and up to 1.7. Here k is in the reciprocal axes of the conventional cell."]}, "run_times": {"this_calculation": ["The learned potential PET-MAD, first guess at the structure, which DFT may not use (144 atoms): 48 s on 4 vCPUs (AMD EPYC).", "BLYP single point (144 atoms, 6 k-points, spin-polarised): 1.7 min on 16 vCPUs (Intel Xeon).", "BLYP relaxation, 2 runs (144 atoms): 3.8 min (20 k-points, 2 steps) and 7.8 min (6 k-points, 27 steps) on 16 vCPUs (Intel Xeon).", "BLYP single point with band energies, 4 runs (144 atoms, 6 k-points): from 1.8 min (bands at 15 k-points) to 3.6 min (bands at 45 k-points) on 16 vCPUs, summing to 11 min.", "Together these used 6.6 vCPU-hours."]}}